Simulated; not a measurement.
{"material": "amorphous SiO₂/largely crystalline HfO₂ with an oxide layer of 75% V and 25% Be", "family": "dipole layers between amorphous silica and largely crystalline hafnia", "design": {"dopant": "Be", "codopant": "V", "share": 75}, "added_cations_1e14_per_cm2": {"Be": 1.81, "V": 5.44}, "method": "Learned potentials made this structure. NEP89 quenched the two films, and PET-MAD relaxed them, and then, with every mass set to 25 u, melted the middle of the stack at 5000 K, held it at 3200 K for 4.5 ps, cooled it to 1400 K in 9 ps and then to 100 K, and relaxed it. r²SCAN at 500 eV (PAW, Γ point, dipole correction) then relaxed it for up to 12 steps, towards 0.12 eV/Å. Atoms tagged 0 stayed where the potentials put them, and those tagged 2 moved as one body. The undoped stacks' and crystalline oxides' values were calculated beforehand in the DFT code, with the same PAW files. A threshold shift is the vacuum step of a blank, which is the same stack with a layer of HfO₂, less this stack's.", "check_against_measurements": "This method missed its check: for six elements, differences between mean shifts were 0.32 V off, where 0.25 was allowed and predicting no change gives 0.44. That supports a large change's direction, and not its size. The other quantities are unchecked. No measured shift was compared for Be. No measured shift was compared for V.", "limits": "There is no silicon channel, gate metal or fixed charge, and the layer was put at the interface by hand. The potentials have no explicit long-range electrostatics. PET-MAD's energies favour large dipoles more than r²SCAN's do, so it probably exaggerates differences between layers. The slab's free faces can set its gap. The melt's height is fixed by an assumed volume for each oxide, which the added thickness mostly repeats.", "note": "This is one small glass. Its step scatters from glass to glass by 0.6 to 1.2 V, depending on the layer, so only the mean of many is a prediction. A state's shares are as the DFT code divides it among the atoms, and another division would give other shares.", "zero_of_the_shifts": "The blank only adds HfO₂ to HfO₂, which should shift nothing, yet its vacuum step lies 0.26 ± 0.05 V from that of the stack with no layer, for an unknown cause. So the zero of these shifts is unsure by about that much, and those from the blank were mostly more negative than the measured ones.", "threshold_shift_of_all_cells_V": {"mean": 0.0, "standard_error": 0.072, "cells": 127, "mean_from_the_stack_with_no_layer": 0.265}, "r2SCAN": {"vacuum_step_hafnia_less_silica_eV": -1.127, "slab_gap_eV": 1.772, "highest_filled_state_shares": {"Si": 0.0, "O": 0.95, "Hf": 0.05, "V": 0.0, "Be": 0.0}, "lowest_empty_state_shares": {"Si": 0.01, "O": 0.24, "Hf": 0.01, "V": 0.73, "Be": 0.01}, "threshold_shift_V": -0.567, "largest_force_left_eV_per_angstrom": 0.809, "dopants": {"Be": {"effective_coordination_number": 2.92, "oxygen_bond_angstrom": 1.541, "share_of_its_oxygens_on_Si": 0.17, "share_of_its_oxygens_on_Hf": 0.83}, "V": {"effective_coordination_number": 4.07, "oxygen_bond_angstrom": 1.736, "share_of_its_oxygens_on_Si": 0.3, "share_of_its_oxygens_on_Hf": 0.48}}, "Si_O_Si_bridges": 43, "oxygens_on_one_Si": 10, "O_O_bonds": 0}, "structure_from_the_learned_potentials": {"cell_angstrom": [10.5, 10.5, 30.0], "elements": "Si O O O O O Si O O O O O Si Si O Si O O O Si O O O Si O Si Si Si O O Si Si O Si Si Si O O O Si Si O Si O O Si O O O O O Si O Si O O O O Si O Si O Si O O O O O O O O O O O O O O O Hf Hf O O O O O Hf Hf Hf Hf O O O O O O O Hf O Hf Hf O Hf O Hf Hf O O O O O Hf O O O O O O Hf O O O Hf O O Hf Hf O Hf O O Hf O Hf Hf O Hf O O O O O O Hf Hf V O O O O O O V O Be O O V O O O O V O O V V Be O O", "tags": "1101111100111111100001001000011101100010000010000010101010100010111001111112221212212121112122112122222122211121121221121211111222122122111222111111111111111111111111111", "positions_angstrom": [[1.051, 1.998, 11.698], [9.084, 1.911, 15.179], [5.498, 1.942, 8.067], [5.107, 7.608, 12.227], [7.259, 0.872, 12.93], [3.483, 7.776, 10.272], [2.401, 6.79, 9.645], [8.779, 7.086, 18.792], [8.62, 5.064, 6.968], [3.021, 6.167, 8.274], [4.132, 1.123, 15.594], [7.175, 3.146, 11.254], [4.803, 8.463, 10.881], [6.525, 2.295, 12.516], [3.577, 5.346, 12.444], [4.451, 5.262, 15.708], [6.246, 5.402, 11.897], [2.45, 4.68, 6.064], [6.457, 4.384, 8.296], [3.416, 8.642, 6.528], [3.221, 0.674, 7.707], [7.935, 5.563, 9.709], [1.993, 8.897, 7.324], [6.089, 3.212, 7.245], [9.356, 7.021, 13.666], [8.752, 9.887, 7.59], [2.376, 6.126, 6.759], [6.188, 8.374, 8.079], [5.011, 3.895, 6.242], [3.842, 1.722, 10.149], [2.083, 4.933, 11.983], [3.867, 0.956, 11.55], [9.232, 0.253, 6.29], [7.544, 4.789, 11.122], [9.794, 5.536, 13.192], [0.744, 7.982, 7.851], [3.233, 3.182, 8.06], [9.786, 8.64, 7.762], [1.043, 7.641, 9.384], [7.53, 5.58, 8.083], [8.826, 3.444, 6.869], [0.48, 1.343, 7.907], [0.002, 1.269, 6.348], [3.533, 9.895, 5.498], [1.889, 5.592, 10.544], [3.462, 3.5, 6.461], [7.404, 2.807, 6.397], [4.726, 8.61, 7.462], [8.807, 0.345, 8.909], [3.287, 2.171, 5.554], [5.144, 5.915, 14.357], [3.953, 1.818, 8.609], [7.629, 8.79, 14.418], [2.821, 0.724, 6.101], [1.903, 3.366, 11.719], [9.991, 2.781, 5.941], [4.928, 1.883, 12.405], [9.069, 2.975, 8.411], [5.017, 6.062, 12.744], [6.768, 6.92, 7.661], [9.789, 1.638, 8.968], [0.836, 6.633, 6.921], [3.059, 2.398, 15.678], [7.237, 9.408, 7.415], [4.476, 9.982, 11.336], [0.091, 1.813, 10.383], [2.277, 0.901, 11.946], [3.229, 7.18, 5.847], [1.272, 0.677, 5.587], [8.931, 5.041, 11.931], [0.894, 5.448, 12.971], [5.97, 8.473, 9.714], [3.875, 5.486, 20.903], [9.068, 5.441, 20.933], [9.109, 1.7, 20.821], [10.153, 5.392, 24.453], [2.096, 5.398, 24.492], [7.664, 3.65, 22.684], [2.353, 2.23, 19.106], [0.948, 0.143, 24.073], [2.063, 8.847, 17.359], [10.19, 3.642, 22.496], [2.097, 8.892, 24.492], [6.263, 7.485, 18.545], [4.897, 5.404, 24.434], [10.191, 10.499, 20.359], [3.528, 8.897, 22.958], [9.469, 3.585, 20.201], [7.188, 5.604, 18.004], [3.85, 9.036, 20.806], [4.899, 1.903, 24.436], [1.114, 6.267, 18.406], [10.19, 7.144, 22.496], [4.938, 7.149, 22.475], [0.919, 8.639, 20.23], [3.425, 7.184, 19.15], [8.781, 5.4, 22.98], [9.253, 10.22, 18.586], [8.78, 1.9, 22.98], [0.948, 7.145, 24.074], [7.666, 7.152, 22.684], [6.189, 0.152, 24.067], [4.897, 8.901, 24.432], [2.547, 9.196, 19.197], [0.949, 3.644, 24.075], [2.41, 0.144, 22.674], [4.938, 3.647, 22.479], [5.292, 2.701, 18.349], [9.341, 4.543, 14.41], [6.251, 1.936, 20.729], [6.19, 3.651, 24.067], [0.41, 0.512, 16.397], [6.515, 10.492, 18.604], [7.337, 5.402, 24.497], [2.622, 2.285, 17.201], [2.412, 3.647, 22.677], [10.153, 8.9, 24.452], [7.673, 8.832, 19.116], [6.751, 0.579, 15.824], [2.099, 1.893, 24.492], [0.132, 10.258, 14.036], [6.19, 7.152, 24.064], [9.382, 9.044, 16.282], [3.126, 4.206, 18.99], [5.15, 7.143, 20.287], [1.177, 9.196, 15.675], [3.981, 0.241, 18.707], [3.529, 1.896, 22.96], [7.34, 1.903, 24.502], [7.662, 0.153, 22.686], [5.182, 3.503, 20.254], [7.337, 8.903, 24.498], [3.528, 5.399, 22.96], [5.34, 1.065, 17.383], [2.409, 7.147, 22.673], [8.78, 8.902, 22.978], [8.974, 8.829, 20.799], [6.131, 5.307, 19.823], [0.651, 3.119, 19.394], [4.937, 0.15, 22.479], [10.157, 1.894, 24.448], [10.188, 0.14, 22.493], [10.185, 7.001, 20.258], [5.316, 0.197, 20.415], [1.402, 6.068, 16.623], [10.496, 2.043, 12.934], [1.276, 5.63, 20.743], [0.448, 7.218, 15.662], [5.242, 9.892, 14.031], [8.048, 6.672, 16.165], [6.803, 3.215, 13.852], [2.503, 5.668, 19.604], [7.603, 3.947, 16.353], [9.731, 10.338, 17.139], [3.096, 6.128, 16.134], [5.499, 5.334, 16.907], [0.176, 1.311, 14.568], [6.358, 8.906, 20.654], [8.3, 4.107, 18.754], [2.718, 9.482, 14.615], [0.881, 4.617, 16.291], [8.18, 3.398, 14.96], [1.815, 2.067, 14.706], [1.453, 0.471, 19.56], [8.846, 7.745, 15.238], [6.804, 10.314, 14.312], [3.913, 10.318, 14.714], [3.88, 3.755, 15.347], [3.645, 2.033, 20.73]]}, "structure_after_r2SCAN": {"cell_angstrom": [10.5, 10.5, 30.0], "elements": "Si O O O O O Si O O O O O Si Si O Si O O O Si O O O Si O Si Si Si O O Si Si O Si Si Si O O O Si Si O Si O O Si O O O O O Si O Si O O O O Si O Si O Si O O O O O O O O O O O O O O O Hf Hf O O O O O Hf Hf Hf Hf O O O O O O O Hf O Hf Hf O Hf O Hf Hf O O O O O Hf O O O O O O Hf O O O Hf O O Hf Hf O Hf O O Hf O Hf Hf O Hf O O O O O O Hf Hf V O O O O O O V O Be O O V O O O O V O O V V Be O O", "tags": "1101111100111111100001001000011101100010000010000010101010100010111001111112221212212121112122112122222122211121121221121211111222122122111222111111111111111111111111111", "positions_angstrom": [[1.212, 2.113, 11.552], [9.573, 1.9, 15.035], [5.498, 1.942, 8.067], [4.999, 7.461, 11.997], [7.521, 0.807, 12.717], [3.466, 8.138, 10.004], [2.485, 6.928, 9.625], [9.341, 7.601, 18.729], [8.62, 5.064, 6.968], [3.021, 6.167, 8.274], [4.741, 1.362, 15.583], [7.358, 3.111, 11.165], [4.815, 8.513, 10.798], [6.745, 2.223, 12.404], [3.842, 5.064, 12.561], [5.088, 5.472, 15.614], [6.433, 5.376, 11.778], [2.45, 4.68, 6.064], [6.457, 4.384, 8.296], [3.416, 8.642, 6.528], [3.221, 0.674, 7.707], [8.076, 5.527, 9.662], [1.993, 8.897, 7.324], [6.089, 3.212, 7.245], [9.837, 6.932, 13.635], [8.752, 9.887, 7.59], [2.376, 6.126, 6.759], [6.188, 8.374, 8.079], [5.011, 3.895, 6.242], [4.027, 1.685, 10.142], [2.337, 4.88, 11.988], [4.007, 0.964, 11.562], [9.232, 0.253, 6.29], [7.751, 4.752, 11.08], [10.017, 5.359, 13.243], [0.744, 7.982, 7.851], [3.233, 3.182, 8.06], [9.786, 8.64, 7.762], [1.025, 7.587, 9.372], [7.53, 5.58, 8.083], [8.826, 3.444, 6.869], [0.48, 1.343, 7.907], [0.002, 1.269, 6.348], [3.533, 9.895, 5.498], [2.242, 5.949, 10.817], [3.462, 3.5, 6.461], [7.404, 2.807, 6.397], [4.726, 8.61, 7.462], [8.807, 0.345, 8.909], [3.287, 2.171, 5.554], [5.6, 6.07, 14.19], [3.953, 1.818, 8.609], [8.377, 8.912, 14.286], [2.821, 0.724, 6.101], [2.086, 3.455, 11.259], [9.991, 2.781, 5.941], [5.129, 1.859, 12.395], [9.069, 2.975, 8.411], [5.205, 5.986, 12.632], [6.768, 6.92, 7.661], [9.789, 1.638, 8.968], [0.836, 6.633, 6.921], [3.642, 2.632, 15.536], [7.237, 9.408, 7.415], [4.621, 9.986, 11.433], [0.113, 1.811, 10.376], [2.396, 0.991, 11.859], [3.229, 7.18, 5.847], [1.272, 0.677, 5.587], [9.117, 4.969, 11.953], [1.115, 5.13, 13.046], [6.033, 8.509, 9.701], [4.486, 6.016, 20.77], [9.718, 5.922, 20.793], [9.777, 2.223, 20.645], [10.791, 5.92, 24.318], [2.734, 5.925, 24.357], [8.302, 4.177, 22.549], [3.075, 2.708, 18.924], [1.586, 0.67, 23.938], [2.79, 9.222, 17.183], [10.828, 4.169, 22.361], [2.735, 9.419, 24.357], [6.829, 8.025, 18.413], [5.536, 5.931, 24.299], [10.834, 11.021, 20.18], [4.166, 9.424, 22.823], [10.157, 4.078, 20.02], [7.793, 6.125, 17.964], [4.453, 9.538, 20.646], [5.537, 2.431, 24.301], [1.795, 6.552, 18.115], [10.828, 7.671, 22.361], [5.577, 7.676, 22.341], [1.528, 9.139, 19.958], [4.025, 7.687, 19.002], [9.419, 5.927, 22.845], [9.891, 10.659, 18.416], [9.418, 2.427, 22.845], [1.586, 7.672, 23.94], [8.304, 7.679, 22.55], [6.827, 0.679, 23.933], [5.536, 9.429, 24.297], [3.214, 9.752, 19.006], [1.588, 4.171, 23.94], [3.048, 0.671, 22.539], [5.576, 4.174, 22.344], [5.738, 3.202, 18.317], [9.4, 4.539, 14.543], [6.9, 2.523, 20.614], [6.828, 4.178, 23.932], [1.036, 0.819, 16.23], [7.207, 11.109, 18.507], [7.976, 5.929, 24.362], [3.034, 2.718, 16.999], [3.05, 4.174, 22.542], [10.791, 9.428, 24.317], [8.252, 9.368, 19.011], [7.394, 0.671, 15.619], [2.738, 2.421, 24.357], [0.732, 10.511, 13.871], [6.828, 7.679, 23.93], [10.1, 9.263, 16.158], [3.802, 4.695, 18.912], [5.73, 7.716, 20.171], [1.829, 9.48, 15.547], [4.661, 0.772, 18.492], [4.168, 2.424, 22.825], [7.979, 2.43, 24.367], [8.3, 0.681, 22.551], [5.753, 4.085, 20.167], [7.976, 9.43, 24.363], [4.166, 5.926, 22.825], [6.159, 1.672, 17.217], [3.048, 7.674, 22.538], [9.418, 9.43, 22.844], [9.594, 9.377, 20.678], [6.767, 5.837, 19.738], [1.374, 3.62, 19.306], [5.575, 0.677, 22.344], [10.796, 2.421, 24.314], [10.826, 0.668, 22.358], [10.744, 7.571, 20.203], [5.935, 0.839, 20.268], [1.99, 6.281, 16.372], [10.842, 2.378, 12.903], [1.897, 6.264, 20.563], [1.118, 7.503, 15.386], [5.783, 9.742, 14.212], [8.785, 6.864, 16.137], [7.116, 3.085, 13.758], [3.111, 6.192, 19.413], [7.601, 3.213, 16.418], [10.354, 10.606, 16.962], [3.704, 6.294, 16.005], [6.218, 5.682, 16.73], [0.771, 1.532, 14.461], [6.957, 9.466, 20.527], [8.998, 4.642, 18.536], [3.268, 9.893, 14.391], [1.361, 4.874, 16.047], [8.396, 3.174, 14.969], [2.456, 2.303, 14.486], [2.104, 0.988, 19.394], [9.586, 7.868, 15.144], [7.344, 10.29, 14.195], [4.547, 10.516, 14.748], [4.605, 3.924, 15.312], [4.309, 2.46, 20.621]]}, "run_times": ["melt and quench of 2 cells with the learned potential PET-MAD, 64 runs (169 atoms): 3,076 to 5,686 s each on 4 vCPUs (AMD EPYC, Intel Xeon).", "r²SCAN relaxation, 127 runs (169 atoms): 107 to 1,197 s each on 16 vCPUs (AMD EPYC, Intel Xeon).", "HSE06 single point, 4 runs (169 atoms): 589 to 665 s each on 16 vCPUs (AMD EPYC)."]}